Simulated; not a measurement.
{"formula": "ScMgZrZn", "space_group": "P4mm", "property": "magnetic ground state among collinear orders", "method": {"name": "r²SCAN", "program": "dft", "known_error": "On metals with no moment on V to Ni or in an f shell in our tests, it told rightly whether a magnet has a net moment or is an antiferromagnet in 4 of 7, gave moments to 7 of 18 that have no magnetic order, and made weak magnets' moments several times too large. Its competing phases and elements may have used any of our builds. Put on one zero, their energies agreed within 0.13 meV per atom in nine of ten, but about one magnetic run in fifty ended in another state."}, "notes": ["The moments are spins alone, and a site's is that within a sphere whose radius is about 0.4 of its atom's shortest bond."], "caution": "Some of these results are doubtful; see the notes after them.", "values": {"magnetic_order": "ferromagnetic", "kind_of_order_is_decided_in_this_method": true, "net_moment_μB_per_formula_unit": 0.46, "magnetisation_T": 0.065, "site_moments_μB": {"Zr": 0.27}, "spin_polarisation_at_fermi_level_percent": -11, "list_of_orders": [{"order": "parallel spins", "energy_meV_per_magnetic_atom": 0}, {"order": "spins opposed in all of the Zr–Zr pairs at 7.41 Å", "energy_meV_per_magnetic_atom": 6.4}, {"order": "no moments", "energy_meV_per_magnetic_atom": 14.7}]}, "structure": {"cell": {"a": 3.328, "c": 7.406}, "sites": [["Sc", "1a", 0, 0, 0], ["Mg", "1b", 0.5, 0.5, 0.2778], ["Zr", "1a", 0, 0, 0.5519], ["Zn", "1b", 0.5, 0.5, 0.7833]], "relaxed_in": "r²SCAN", "starting_structure": "a calculated one from the Alexandria database"}, "ground_state": {"method": "r²SCAN", "program": "dft", "energy_above_hull_meV_per_atom": 55}, "notes_on_the_results": {"notes": ["By their coarse meshes of k-points, the list's energies can be several meV off.", "The polarisation is averaged over about 0.1 eV, and is negative since it favours the minority spin.", "DFT often gives a metal weak moments that the real one lacks, so this one's may not be real.", "This is the lowest state found from seven collinear starts. The list's distances and energies, per Zr, are from rougher runs with fewer k-points, on the structure relaxed from parallel spins. With the two compared states relaxed and with the full k-points, the best other state lies 5.6 meV per Zr higher."]}}